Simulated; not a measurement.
{"material": "amorphous Ga₀.₉Lu₀.₁O₁.₀₉N₀.₂₇ on GaN", "family": "amorphous insulators on GaN and silicon carbide", "design": {"channel": "GaN", "host": "Ga", "guest": "Lu", "share": 0.1, "nitrogen": 0.2}, "what": "band alignment of amorphous Ga₀.₉Lu₀.₁O₁.₀₉N₀.₂₇ on GaN(0001)", "method": "The line-up is the mean of 10 stacks in r²SCAN, and the insulator's edges are the median of 6 vibrating cells in dielectric-dependent PBE0. All were quenched with the learned potential PET-MAD. The channel's edges are HSE06's, with spin–orbit coupling. The code is our DFT code, but for the channel's lattice and spin–orbit shift and the permittivity, which are VASP's. The interfaces are abrupt, with no interlayer. A stack has a gap if r²SCAN gives it over 0.3 eV at its one k-point. The others are averaged in, and the barriers are unsound if they are the majority. The optical permittivity is from r²SCAN in VASP.", "check_against_measurements": {"summary": "Barriers for holes were compared with 18 photoemission values from three groups, mostly of simple oxides on GaN. A change of insulator within one group's values was 0.63 eV off, against 1.03 eV for predicting no change, but among the metal oxides alone it was hardly better than predicting no change. Barriers for electrons failed the same check (1.6 eV off, no better than no change), and oxynitrides, the interface's own dipole and the other properties are unchecked.", "properties": {"barrier for holes": {"bar": "missed, with an error in a change of 0.63 eV, where 0.5 was allowed and predicting no change gives 1.03", "least_change_taken_as_resolved": "0.65 eV"}}, "failed": {"barrier for electrons": "an error in a change of 1.63 eV, against a bar of 0.50 and 1.60 for predicting no change"}}, "known_limit": "Against 12 measured cases on GaN and SiC, ten of this method's conduction edges were within about 0.8 eV, as often high as low. MgO's was about 3 eV too low, and that of an oxide of Al and Ti 1.5 eV too high. So a change in the barrier for electrons between insulators was no better than predicting none.", "caveats": ["By our own rule, a cell is partly crystallised if its cations' strongest Bragg peak is over half a perfect crystal's. Glassy ones have 0.15 to 0.4 of it, and some lie between.", "The hybrid's gaps of these glasses can miss those of real films by about 2 eV either way. Silica's is 9.9 eV against a measured 8.9 (Afanas'ev and Stesmans, 2000), and MgO's barriers on GaN are 2.3 eV for holes and 0.1 for electrons, against a measured 1.2 and 2.8 (Supardan and colleagues, 2019)."], "against_photoemission": "This very pair wasn't compared. In the check's Ga₂O₃ on GaN, the insulator's conduction edge over the channel's valence edge is 0.38 eV below one group's measured value, and the barrier for holes is within 0.1 eV of one group's measured value. Nitrogen moves the valence edge, and this design may miss by another amount.", "percent_of_stacks_with_a_gap": 100.0, "channel_gap_ev": 3.154, "values": {"electron_barrier_ev": 0.463, "hole_barrier_ev": 0.38, "insulator_gap_ev": 3.997, "density_g_cm3": 5.558, "optical_permittivity": 3.836}, "standard_errors_of_sampling": {"electron_barrier_ev": 0.122, "hole_barrier_ev": 0.143, "insulator_gap_ev": 0.112, "density_g_cm3": 0.087, "optical_permittivity": 0.045}, "partly_crystallised_but_counted_with_the_rest": {"stacks": "0 of 10", "cells_of_the_glass": "0 of 6"}, "definitions": "The barrier for holes is the channel's valence edge less the insulator's, and that for electrons is the insulator's conduction edge less the channel's. By our own rule, the glass's valence edge passes over one filled level for every 20 anions, which in oxides usually puts it 0.2 to 0.7 eV under the highest, and with nitrogen can put it further. Its conduction edge passes over up to as many empty levels that are spread over fewer than ten atoms.", "run_times": ["r²SCAN and HSE06 on the channel's crystal in our DFT code (4 atoms): 11 s on 16 vCPUs (Intel Xeon).", "melt, quench and vibrations of the glass with PET-MAD, 6 runs (123 atoms): 1,770 to 2,508 s each on 4 vCPUs (AMD EPYC).", "r²SCAN relaxation of the glass in our DFT code, 6 runs (123 atoms): 334 to 1,331 s each on 16 vCPUs (Intel Xeon).", "levels of the glass in our DFT code, once with HSE06 and twice with dielectric-dependent PBE0, 6 runs (123 atoms): 601 to 1,377 s each on 16 vCPUs (Intel Xeon).", "melt and quench of the insulator on the channel with PET-MAD, 10 runs (311 atoms): 1,170 to 2,218 s each on 16 vCPUs (AMD EPYC).", "r²SCAN relaxation of the stack in our DFT code, 10 runs (401 atoms): 516 to 1,323 s each on 16 vCPUs (Intel Xeon)."]}